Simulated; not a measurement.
{"film": "amorphous In–Ga–Zn oxide (In:Ga:Zn = 2:1:2)", "defect": "an oxygen vacancy", "series": "Oxygen vacancies in amorphous In–Ga–Zn oxide (In:Ga:Zn = 2:1:2), from site to site", "method": "Plane-wave PAW DFT in our DFT code, at the one k-point (¼, ¼, ¼) and at the film's own fixed lattice. r²SCAN found the structures, with the middle of a smooth cutoff at 330 eV in the searches and then at 540 eV. HSE06, DD-PBE0 and HISS are single points at those structures, at 510 eV. DD-PBE0 has 1/ε∞ = 0.265 of exact exchange, by the film's calculated ε∞, and HISS is a double range-separated hybrid. An even number of electrons was relaxed without spin, and then tested for a lower magnetic state in r²SCAN, but in the hybrids only at saddles with a narrow gap. \"HSE06, relaxed\" is no single point, but has each structure converged again in HSE06. At each charge DFT relaxed starting structures about the site, and for a full shell that stayed there a learned potential proposed more. The lowest form at the site was taken, which needn't be the lowest in the cell. Where hops were searched, it then settled, step by step, into any lower minimum that it reaches with its electrons kept, either over less than 0.2 eV or, if that minimum is no hop away, by a way no higher than its lowest hop. Values are for the settled form unless they say otherwise. A vacancy lies at that O site of the perfect film which is left over when all O are matched to those by the least movement, so it can move while trapped electrons stay on some of the same metals. An ionised one often settles at another site, and its main level then includes that move. Annealing, which wasn't done, would let an ionised one find lower sites and the glass close up further about it, and so raise its levels. A formation energy has the Fermi level at the conduction edge, counts O from ½O₂ and H from ½H₂ at rest, and has Kumagai and Oba's correction for a charge's images. A level (q/q′) is the Fermi level at which those charges tie. Levels are counted from the same method's conduction edge in the perfect cell, with its atoms at rest, so a negative one is in the gap and a positive one in the band. That edge is at Γ, from a 2×2×2 mesh. Electrons that spread over more than a quarter of the atoms are the band's, and give no value. Atoms' shares and charges, lengths and harmonic wavenumbers are r²SCAN's. A free energy adds the ideal gas and three modes for each atom that comes or goes, and no other change in the film's vibrations or edges. To see whether the glass itself had relaxed, each full shell's form was undone, with any missing O put back in the best of up to 25 holes. A form one hop away wasn't, and may include such a gain. It's the end of one of the lowest few hops, and others may end lower. In, Ga and Zn count as bonded to O within 2.65, 2.35 and 2.5 Å, and to H within 2.45, 2.2 and 2.25. A bond to O is broken or made if it passes that by 0.15 Å on both sides. Coordinates are in Å from the O, the vacant site, the H or the middle of two H.", "film's_making": "The film is modelled by 7 cubic, periodic and stoichiometric cells of 161 atoms, with no surface and no hydrogen of their own. A learned potential cooled each from a melt, at 10 K/ps from 1,900 to 700 K, at no pressure. 1 more of this film's cells was dropped for beginning to crystallise. r²SCAN relaxed the cells to zero pressure, though a cube keeps a shear stress of about 1 GPa, and aged them: it put a vacancy (neutral, and +2) or a proton at each O, or a hydride beside each metal atom, relaxed, undid that and relaxed again, and kept any form that was over 0.04 eV lower with no O–O or metal–metal bond. A wider search can still find lower ones. A sputtered or ALD film isn't made so, and its structure may differ.", "known_errors": "At 34 sites r²SCAN's search was repeated with twice the effort and another seed. Of their 60 forms, 49 kept their energy within 0.05 eV. Seven came out lower, by up to 0.4 eV (about 30% of r²SCAN's gap), and four higher, by up to 0.75. Forms in five compositions were relaxed again in cells eight times as large, in r²SCAN at the lower cutoff and with no new search. Some bare vacancies then gave their electrons to the band, and fell by 0.4 to 1.5 eV (30% of r²SCAN's gap or more), so the small cell can hold forms that a film wouldn't. They were all three neutral ones whose filled level lay within 0.3 eV of the conduction edge, three of 13 from there to 0.7, and seven of nine at +1 within 0.6, but none of 13 deeper forms. With electrons kept at the defect, 39 levels moved by 0.05 eV (root mean square; 4% of that gap), and 81 formation energies by 0.06, but 20 others, in which more than five atoms move over 0.5 Å, by 0.18 (15%). At the same structures, 16 r²SCAN levels differed in VASP by 0.04 eV, and 40 formation energies by 0.07 (root mean squares; 3 and 5% of the gap). From each method's conduction edge, 29 levels lay on average 0.57 eV higher in r²SCAN than in the RPA with G₀W₀'s edge, and 0.40 higher in HSE06 (19 and 14% of G₀W₀'s gap). DD-PBE0's and HISS's differed from the RPA's by 2 and 5% of it (root mean squares), though their gaps are 17% wider. Where the ionised vacancy barely stays at its site, how far it settles depends on the search. ", "lab_check": "We found no measured thermodynamic level or formation energy of this defect in an amorphous film, so those and their trends with composition are unchecked. In crystalline ZnO, each method makes the vacancy deep, with no stable +1 charge, as is observed. Its filled level's depth there was 32% (1.0 eV) less than its absorption peak's energy in HSE06, which misses our bar of 0.8 eV, and 9 to 11% less in DD-PBE0 and HISS. With no bar set, 53 neutral vacancies' filled levels in amorphous InGaZnO₄ were compared with the mean optical depths of states in two sorts of transistor, which were put down to vacancies only by comparison with DFT. On average HSE06's were 17 and 31% too shallow, DD-PBE0's 36 and 13% too deep, and HISS's within 15%. HSE06's gap of amorphous InGaZnO₄ is 21% under measured ones, and DD-PBE0's and HISS's are 8 to 9% over.", "cell": {"atoms": "In28 Ga14 Zn28 O91", "side_Å": 12.82, "film's_density_g/cm³": 6.03}, "site": "cell 6, site 87 (In3Zn), an O that was chosen at random, apart from its cell's others", "that_O_in_the_perfect_film": {"its_metals_(and_how_many_O_each_has)": "Zn at 2.01 Å (4 O), In at 2.08 Å (5 O), In at 2.19 Å (6 O), In at 2.24 Å (6 O)", "Bader_charge_e": -1.29, "electron's_potential_energy_over_the_mean_at_O_eV": -0.4, "atoms_within_3.5_Å_xyz": "O 0.00 0.00 0.00; Zn -0.47 1.63 1.08; In 1.47 0.08 -1.47; In -2.13 -0.19 -0.48; In 0.07 -1.84 1.28; O 2.15 -1.13 1.40; O -2.06 -1.57 1.13; O -2.34 1.82 0.35; O -1.94 -1.82 -1.84; O 1.13 2.06 -2.24; O -1.97 1.14 -2.42; O -1.31 1.24 2.82; O 0.56 -0.63 -3.28; O 0.75 3.12 1.25; O -0.29 -1.15 3.28"}, "cell's_gap_eV": {"r²SCAN": 1.3, "HSE06": 2.38, "DD-PBE0": 3.22, "HISS": 3.32, "HSE06, relaxed": 2.44}, "calculated_static_permittivity_in_the_correction": 13.2, "charges": [{"charge": "+2", "starting_structures": "27, of which 8 went to another place or bonding", "has_settled_at_another_O_site": {"its_metals_(and_how_many_O_each_has)": "In at 2.10 Å (6 O), In at 2.12 Å (6 O), In at 2.15 Å (6 O)", "Bader_charge_e": -1.28, "electron's_potential_energy_over_the_mean_at_O_eV": 0.62}, "from_the_chosen_site_Å": 2.82, "film's_change": {"furthest_move": "O by 2.49 Å", "move_over_0.5_Å": "3 O, 2 Zn and 2 Ga", "bonds_broken": "1 In–O, 2 Ga–O and 2 Zn–O", "bonds_made": "1 In–O, 1 Ga–O and 4 Zn–O"}, "atoms_within_3.5_Å_xyz": "O 1.18 -0.37 1.89; In -0.13 1.57 -1.71; In 2.30 -0.45 0.21; In -0.51 0.69 2.33; O 1.87 1.39 -0.88; O -0.30 -0.28 -2.69; O 1.77 -2.02 -1.16; O -3.12 -0.40 -0.13; Zn -2.32 -1.96 0.90; O -1.83 -0.94 2.47; O 0.71 2.57 1.91; O -2.03 1.97 1.71; O -0.84 -3.19 0.51; O -2.28 1.54 -1.93; In -0.20 -3.06 -1.42; O -0.25 3.34 -0.60; Zn 1.58 3.09 0.18", "formation_energy_eV": {"r²SCAN": 2.74, "HSE06": 2.89, "DD-PBE0": 3.63, "HISS": 3.8, "HSE06, relaxed": 2.89}, "of_which_the_images'_correction_in_r²SCAN_eV": 0.47, "a_lower_form_one_hop_away": {"hop": "the vacancy moves", "barrier_in_r²SCAN_eV": 0.35, "formation_energy_eV": {"r²SCAN": 1.95, "HSE06": 2.15, "DD-PBE0": 2.89, "HISS": 3.06, "HSE06, relaxed": 2.25}}, "formation_energy_at_the_chosen_site,_before_it_settles_eV": {"r²SCAN": 4.62, "HSE06": 4.77, "DD-PBE0": 5.52, "HISS": 5.76, "HSE06, relaxed": 4.82}}, {"charge": "+1", "starting_structures": "5", "trapped_electrons": {"of_the_highest_filled_level": "In with 4 O has 29% (and gains 0.49 e), Zn with 3 O has 7% (and gains 0.10 e)", "closest_of_those_metals": "In–Zn at 3.63 Å, against 3.56 in the perfect film"}, "film's_change": {"furthest_move": "O by 1.35 Å", "move_over_0.5_Å": "1 O", "bonds_broken": "1 Ga–O", "bonds_made": "1 Zn–O"}, "trapped_electrons'_Kohn–Sham_level_eV": {"r²SCAN": -0.86, "HSE06": -1.45, "DD-PBE0": -2.22, "HISS": -2.04, "HSE06, relaxed": -1.34}, "formation_energy_eV": {"r²SCAN": 4.28, "HSE06": 4.16, "DD-PBE0": 4.55, "HISS": 4.73, "HSE06, relaxed": 4.18}, "of_which_the_images'_correction_in_r²SCAN_eV": 0.1}, {"charge": "0", "starting_structures": "35", "trapped_electrons": {"of_the_highest_filled_level": "In with 4 O has 22% (and gains 0.76 e), Zn with 3 O has 12% (and gains 0.27 e)", "closest_of_those_metals": "In–Zn at 2.97 Å, against 3.56 in the perfect film"}, "film's_change": {"furthest_move": "O by 1.32 Å", "move_over_0.5_Å": "1 O", "bonds_broken": "1 Ga–O", "bonds_made": "1 In–O and 1 Zn–O"}, "atoms_within_3.5_Å_xyz": "In 1.24 0.17 -1.19; Zn -0.26 1.37 1.08; In -2.06 -0.13 -0.53; O -1.83 -1.40 1.08; In 0.08 -2.23 1.37; O 1.96 -1.08 1.53; O -2.14 1.79 0.43; O -1.82 -1.79 -1.81; O -1.07 0.83 2.85; O 0.62 -0.43 -3.23; O 1.12 2.27 -2.16; O -1.97 1.17 -2.41; O 0.77 2.99 1.35", "trapped_electrons'_Kohn–Sham_level_eV": {"r²SCAN": -0.87, "HSE06": -1.49, "DD-PBE0": -2.25, "HISS": -2.02, "HSE06, relaxed": -1.46}, "formation_energy_eV": {"r²SCAN": 3.79, "HSE06": 3.47, "DD-PBE0": 3.5, "HISS": 3.79, "HSE06, relaxed": 3.47}, "a_lower_form_one_hop_away": {"hop": "the vacancy moves", "barrier_in_r²SCAN_eV": 0.81, "formation_energy_eV": {"r²SCAN": 2.92, "HSE06": 2.64, "DD-PBE0": 2.65, "HISS": 2.88, "HSE06, relaxed": 2.62}}}], "level_(+2/0)_from_the_conduction_edge_eV": {"r²SCAN": 0.53, "HSE06": 0.29, "DD-PBE0": -0.07, "HISS": 0.0, "HSE06, relaxed": 0.29}, "that_level_with_the_lower_forms_one_hop_away_eV": {"r²SCAN": 0.48, "HSE06": 0.24, "DD-PBE0": -0.12, "HISS": -0.09, "HSE06, relaxed": 0.19}, "stable_charge_at_the_conduction_edge,_before_any_hop": {"r²SCAN": "+2", "HSE06": "+2", "DD-PBE0": "0", "HISS": "0", "HSE06, relaxed": "+2"}, "those_methods_agree_on_it": false, "levels_with_every_charge_at_the_chosen_site_eV": {"(+2/0)": {"r²SCAN": -0.41, "HSE06": -0.65, "DD-PBE0": -1.01, "HISS": -0.98, "HSE06, relaxed": -0.68}, "(+2/+1)": {"r²SCAN": -0.34, "HSE06": -0.61, "DD-PBE0": -0.98, "HISS": -1.03, "HSE06, relaxed": -0.64}, "(+1/0)": {"r²SCAN": -0.48, "HSE06": -0.7, "DD-PBE0": -1.05, "HISS": -0.93, "HSE06, relaxed": -0.72}}, "correlation_energy_U_there,_the_second_electron's_level_less_the_first's_eV": {"r²SCAN": -0.14, "HSE06": -0.09, "DD-PBE0": -0.07, "HISS": 0.1, "HSE06, relaxed": -0.07}, "repeats": [{"method": "Exact exchange with RPA correlation in our DFT code, on r²SCAN's orbitals, with a screening cutoff of 200 eV and at the same k-point and structures. The program warns of so coarse a mesh, but in one InGaZnO₄ cell a 2×2×2 one moved a level and two barriers by under 0.01 eV (about 1% of a barrier). The gap and the edge are G₀W₀'s, on r²SCAN, with a 2×2×2 mesh and a screening cutoff of 100 eV, and the images' correction is r²SCAN's.", "cell's_gap_eV": 2.65, "level_(+2/0)_from_the_conduction_edge_eV": -0.02}], "notes": ["At charge +2, the film doesn't go back once the defect is undone, but in r²SCAN stays 0.16 eV over where it began."], "note_on_the_runs": "A run of rough relaxations has up to four, with the time of all and the steps of the longest.", "run_times": ["rough r²SCAN relaxations of a search, in our DFT code, 30 runs (160 to 161 atoms): 39 to 617 s each on 8 vCPUs (AMD EPYC, Intel Xeon).", "relaxations with a learned potential, and not DFT, 2 runs (160 atoms): 6 to 11 s each on one shared H100.", "r²SCAN relaxation and single point, in our DFT code, 5 runs (160 to 161 atoms): 215 to 477 s each on 8 vCPUs (AMD EPYC).", "single points in HSE06, DD-PBE0, HISS, with the search for lower states, in our DFT code, 5 runs (160 to 161 atoms): 42 to 83 s each on one H200.", "HSE06 relaxation and single point, in our DFT code, 5 runs (160 to 161 atoms): 20 to 48 s each on one H200.", "rough r²SCAN relaxations of a search, in our DFT code, 2 runs (160 atoms): 127 to 199 s each on 4 vCPUs (AMD EPYC).", "the molecule O₂ in each method, in our DFT code (2 atoms): 48 s on one H200.", "r²SCAN force constants by finite differences, in our DFT code (161 atoms): 263 s on 8 vCPUs (AMD EPYC).", "single point with r²SCAN, then GW, in our DFT code (161 atoms): 39 s on one H200.", "single point with r²SCAN, then the RPA, in our DFT code, 2 runs (160 atoms): 86 to 93 s each on one H200.", "r²SCAN relaxation and single point, in our DFT code (161 atoms): 12 s on one H200.", "single points in r²SCAN, HSE06, DD-PBE0, HISS, with the search for lower states, in our DFT code (161 atoms): 153 s on one H200.", "single points in HSE06, with the search for lower states, in our DFT code (161 atoms): 38 s on one H200."]}